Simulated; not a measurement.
{"formula": "SiAs", "space_group": "C2/m", "property": "quasiparticle band gap", "method": {"name": "G₀W₀ from r²SCAN, without phonons or spin–orbit coupling, but for the values that name the coupling", "program": "dft", "known_error": "In our tests on 44 semiconductors without heavy atoms, none an oxide, G₀W₀ from r²SCAN missed the measured band gap by 0.15 eV on average, and was more often too wide."}, "notes": ["For the gap with spin–orbit coupling, each band edge is moved as the coupling moves it in r²SCAN.", "The DFT code gives the quasiparticle levels, and our own scripts extrapolate them in plane waves and k-points and interpolate them onto a denser mesh of k-points.", "Coordinates of k are in the reciprocal axes of the conventional cell."], "caution": "Some of these results are doubtful; see the notes after them.", "values": {"band_gap_eV": 1.76, "gap_type": "indirect", "valence_top_at": "near k = (1.02, 0.07, −0.07)", "conduction_bottom_at": "near k = (0.09, 0.34, −0.5)", "least_direct_gap_eV": 1.9, "least_direct_gap_at": "zone-boundary point k = (1, 0, −0.5)", "numerical_error_eV": 0.07, "quasiparticle_weight_at_valence_top": 0.77, "quasiparticle_weight_at_conduction_bottom": 0.79, "gap_between_the_same_states_in_r²SCAN_eV": 1.2, "gap_between_the_same_states_with_bare_exchange_eV": 6.1, "band_gap_with_spin_orbit_eV": 1.75, "valence_top_with_spin_orbit_at": "near k = (1, 0.06, −0.01)", "least_direct_gap_with_spin_orbit_eV": 1.89}, "measured": ["Measured: band gap 1.45 eV (powder, diffuse reflectance)."], "structure": {"cell": {"a": 16.235, "b": 3.67, "c": 9.63, "beta": 107.04}, "sites": [["Si", "4i", 0.0665, 0, 0.0901], ["Si", "4i", 0.2629, 0, 0.7063], ["Si", "4i", 0.368, 0, 0.5853], ["As", "4i", 0.0383, 0, 0.322], ["As", "4i", 0.3342, 0, 0.3282], ["As", "4i", 0.3496, 0, 0.9524]], "relaxed_in": "r²SCAN+rVV10", "starting_structure": "a calculated one from the Open Quantum Materials Database"}, "ground_state": {"method": "r²SCAN+rVV10", "program": "dft", "energy_above_hull_meV_per_atom": 0, "band_gap_eV": 1.16, "magnetic_order": "none"}, "notes_on_the_results": {"notes": ["Those differ slightly, which adds to the error of any difference between the runs, and can by itself fail a check.", "G₀W₀ starts from r²SCAN without rVV10, whose gap on this structure is 1.20 eV.", "On 24 k-points, with the screening and the empty bands cut off at 100 eV, G₀W₀'s gap is an unconverged 1.59 eV. Extrapolating the mesh, from 12 and 24 points, changes that by +0.02 eV. Extrapolating the basis, by runs with harder PAW files and cutoffs of up to 260 eV on a coarser mesh, and by a remainder that is fitted to higher cutoffs in small cells, changes it by +0.15 eV. An edge lies between the mesh's points, where the correction is interpolated. The numerical error is about ±0.07 eV, mostly from the basis.", "Spin–orbit coupling changes r²SCAN's gap by under 0.02 eV."]}, "run_times": {"this_property": ["G₀W₀@r²SCAN quasiparticle energies with their ground state, 2 runs (12 atoms, 680 bands, 100 eV screening cutoff): 12 s (3 k-points) and 28 s (12 k-points) on 4 vCPUs (Intel Xeon).", "G₀W₀@r²SCAN quasiparticle energies with their ground state (12 atoms, 24 k-points, 680 bands, 100 eV screening cutoff): 17 s on 16 vCPUs (AMD EPYC).", "G₀W₀@r²SCAN quasiparticle energies with their ground state, 2 runs (12 atoms, 3 k-points): 82 s (727 bands, 105 eV screening cutoff) and 8.1 min (1,377 bands, 165 eV screening cutoff) on 4 vCPUs (Intel Xeon).", "G₀W₀@r²SCAN quasiparticle energies with their ground state (12 atoms, 3 k-points, 2,668 bands, 260 eV screening cutoff): 7.7 min on 16 vCPUs (AMD EPYC).", "r²SCAN+rVV10 single point with band energies, 2 runs (12 atoms, 36 k-points): 8 s (bands at 4 k-points) and 10 s (bands at 6 k-points) on 4 vCPUs (Intel Xeon).", "r²SCAN single point, 2 runs (12 atoms): 6 s (36 k-points) and 26 s (144 k-points) on 4 vCPUs (Intel Xeon).", "r²SCAN single point with band energies, 4 runs (12 atoms, 36 k-points): from 7 s (bands at 15 k-points) to 22 s (bands at 90 k-points) on 4 vCPUs, summing to 50 s.", "r²SCAN+SOC single point with band energies (12 atoms, 36 k-points, with a search for the band edges over many further k-points): 27 s on 4 vCPUs (AMD EPYC 9R45).", "r²SCAN single point with band energies (12 atoms, 36 k-points, bands at 4 k-points): 4 s on 4 vCPUs (AMD EPYC 9R45).", "Together these used 2.9 vCPU-hours."]}}